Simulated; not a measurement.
{"formula": "Y3AgSn3", "space_group": "C2/m", "property": "orbital make-up of the electronic states", "method": {"name": "r²SCAN, with Löwdin's projections of the states", "program": "our DFT code", "known_error": "In our tests on 61 crystals, our DFT code and VASP agreed within 0.05 eV on a centre and 1 point on a share nine times in ten, but another choice of orbitals often changes a share by 10 to 60% of itself, and typically moves a centre by 0.1 eV, or by 0.3 for an early metal's d and 0.7 for a metal's p."}, "notes": ["Our DFT code projects the states on free atoms' orbitals, made orthogonal by Löwdin's method, and our own script averages over energy, so counts and shares are approximate.", "A shell's centre is the mean energy of the middle 80% of its filled states, over all its element's atoms, and its marks are the means around their 10% and 90% points. Its count includes its share of the bonds, so a formally empty shell has one too.", "Energies are from the Fermi level, and states are counted down to −12 eV, or −17 for Y 4d, Sn 5s and Sn 5p. A shell may have gaps between its marks, so its centre is a mean and needn't be a level. Weight in a distant band can pull a mark far out, and the centre too.", "Densities of states are of both spins, and are converged to about 5%, except beside narrow peaks and in dips. Those at the Fermi level are averaged over about 0.1 eV, so beside a steep edge they take in its tail.", "The rest of the states lies in shells that aren't named, such as most elements' outer s, or in no orbital, as between the atoms. Most metals' empty p shells aren't projected on, so their neighbours' counts and shares take in part of that weight.", "The d shell of Y is wide enough to take in part of the neighbours' states, so its weight in the filled states and at the Fermi level can be too high.", "These states are calculated without spin–orbit coupling, which would split Sn 5p."], "structure": {"cell": {"a": 11.371, "b": 4.56, "c": 14.83, "beta": 109.18}, "sites": [["Y", "4i", 0.0313, 0, 0.3818], ["Y", "4i", 0.0985, 0, 0.9227], ["Y", "4i", 0.2354, 0, 0.225], ["Ag", "4i", 0.2683, 0, 0.6106], ["Sn", "4i", 0.3654, 0, 0.4499], ["Sn", "4i", 0.3706, 0, 0.9242], ["Sn", "4i", 0.4841, 0, 0.7694]], "relaxed_in": "r²SCAN", "starting_structure": "a calculated one from the Alexandria database"}, "values": {"filled_shells": {"Y 4d": {"electrons_per_atom": 2.1, "centre_eV": -2.02, "lower_mark_eV": -6.5, "upper_mark_eV": -0.3}, "Ag 4d": {"electrons_per_atom": 9.7, "centre_eV": -5.59, "lower_mark_eV": -6.1, "upper_mark_eV": -4.8}, "Sn 5s": {"electrons_per_atom": 1.4, "centre_eV": -7.85, "lower_mark_eV": -9.4, "upper_mark_eV": -4.2}, "Sn 5p": {"electrons_per_atom": 3.1, "centre_eV": -2.62, "lower_mark_eV": -5.7, "upper_mark_eV": -1.0}}, "states_at_the_fermi_level_per_eV_per_atom": 0.49, "mean_states_per_eV_per_atom_in_ranges_from_the_fermi_level": {"−1.5 to 0 eV": 0.45, "−0.3 to 0 eV": 0.38, "0 to 0.3 eV": 0.67, "0 to 1.5 eV": 0.5}, "shares_at_the_fermi_level_percent": {"Y 4d": 71, "Sn 5p": 18, "Ag 4d": 2, "Sn 5s": 1, "the rest": 8}, "states_at_the_fermi_level_per_eV_per_atom_of_its_element": {"Y 4d": 0.81, "Ag 4d": 0.06, "Sn 5s": 0.014, "Sn 5p": 0.21}}, "ground_state": {"method": "r²SCAN", "program": "our DFT code", "energy_above_hull_meV_per_atom": 43, "magnetic_order": "none"}, "notes_on_the_results": {"notes": ["Within 1.5 eV of the Fermi level the density of states, per eV and atom and averaged over about 0.1 eV, is highest (0.69) at −0.55 eV. It stays above half of that from −0.78 to +0.78 eV. Within 1.5 eV of the Fermi level it is lowest (0.33) at +0.80 eV."]}, "run_times": {"this_property": ["Our DFT code, r²SCAN single point with density of states (14 atoms, 9×9×9 k-mesh, 16×16×16 k-mesh for the density of states): 6.0 min on 16 vCPUs (AMD EPYC)."]}}